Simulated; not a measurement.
{"formula": "FrFeF3", "space_group": "C2/m", "property": "orbital make-up of the electronic states", "method": {"name": "r²SCAN+U (U = 2.5 eV on Fe), with Löwdin's projections of the states", "program": "our DFT code", "known_error": "In our tests on eleven compounds of Cr to Ni, VASP's U, which acts on other orbitals than our DFT code's, gave the d states 1 to 9 points more of the valence edge, in one made the lowest empty state another band's, and moved the d states' centre up by up to 0.4 eV and the anion's p down by up to 0.6 in the five where those were compared, while another choice of orbitals often changes a share by 10 to 60% of itself."}, "notes": ["Our DFT code projects the states on free atoms' orbitals, made orthogonal by Löwdin's method, and our own script averages over energy, so counts and shares are approximate.", "A shell's centre is the mean energy of the middle 80% of its filled states, over all its element's atoms, and its marks are the means around their 10% and 90% points. Its count includes its share of the bonds, so a formally empty shell has one too.", "What a shell has below the lowest energy that is counted, as in the 2s bands of N, O and F, is left out, so its count can be short.", "Energies are from the valence-band top, and states are counted down to −12 eV. A shell may have gaps between its marks, so its centre is a mean and needn't be a level. Weight in a distant band can pull a mark far out, and the centre too.", "The U lowers the filled states of the shell that it acts on and raises the empty ones, so these figures depend on its size.", "The shares of the highest filled and the lowest empty state are means over any states that are degenerate with them. Those within 0.3 eV can differ, since a flatter band nearby can outweigh that state.", "The rest of the states lies in shells that aren't named, such as most elements' outer s, or in no orbital, as between the atoms. At the lowest empty state it is so large that the named shells are a poor description. Most metals' empty p shells aren't projected on, so their neighbours' counts and shares take in part of that weight.", "The values leave out spin–orbit coupling.", "The remaining notes are on the crystal's structure and ground state.", "Nearly all the compounds of Fr from which the hull is built are copies of like elements' compounds, so a missing competing phase is likelier than usual.", "In our tests on five chlorides and bromides, the gap in r²SCAN with a U was up to 1.5 eV too narrow. We have tested no fluoride, whose gap may be several eV too narrow.", "r²SCAN+U can choose the wrong magnetic order, or give one to a crystal that really has none.", "With a U, an order of the d orbitals can distort a crystal far more than it really does."], "caution": "The crystal's structure or ground state is in some doubt; see the notes after the results.", "structure": {"cell": {"a": 11.022, "b": 6.376, "c": 8.592, "beta": 117.67}, "sites": [["Fr", "2a", 0, 0, 0], ["Fr", "4i", 0.214, 0, 0.6406], ["Fe", "2d", 0, 0.5, 0.5], ["Fe", "4i", 0.3781, 0, 0.1321], ["F", "2b", 0, 0.5, 0], ["F", "4e", 0.25, 0.25, 0], ["F", "4i", 0.3004, 0, 0.3248], ["F", "8j", 0.0097, 0.2865, 0.3157]], "relaxed_in": "r²SCAN+U (U = 2.5 eV on Fe)", "starting_structure": "a guess, made by putting other elements into another crystal's structure, with its cell estimated from like compounds, by learned potentials and a fit to DFT's volumes"}, "values": {"filled_shells": {"Fe 3d": {"electrons_per_atom": 6.1, "centre_eV": -3.55, "lower_mark_eV": -6.5, "upper_mark_eV": -0.6}, "F 2p": {"electrons_per_atom": 5.8, "centre_eV": -4.8, "lower_mark_eV": -6.7, "upper_mark_eV": -3.3}}, "shares_within_0.3_eV_of_the_valence_band_top_percent": {"Fe 3d": 92, "F 2p": 8, "the rest": 1}, "shares_within_0.3_eV_of_the_conduction_band_bottom_percent": {"Fe 3d": 94, "F 2p": 3, "the rest": 3}, "shares_of_the_highest_filled_state_percent": {"Fe 3d": 92, "F 2p": 7, "the rest": 1}, "shares_of_the_lowest_empty_state_percent": {"Fe 3d": 30, "F 2p": 2, "the rest": 68}}, "ground_state": {"method": "r²SCAN+U", "program": "our DFT code", "energy_above_hull_meV_per_atom": 0, "magnetic_order": "antiferromagnetic"}, "notes_on_the_results": {"notes": ["The remaining notes are on the crystal's structure and ground state.", "The crystal's relaxation began in space group R-3m with 15 atoms in the primitive cell, and didn't keep that symmetry.", "The electrons with a U may settle in several states, and this is the lowest that a search found in this cell."]}, "run_times": {"this_property": ["Our DFT code, r²SCAN+U single point with density of states (30 atoms, 75 k-points, 400-point k-mesh for the density of states, spin-polarised): 8.2 min on 16 vCPUs (Intel Xeon)."]}}